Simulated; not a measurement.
{"formula": "CaZn4Si3", "space_group": "P4/mmm", "property": "optical response and colour of a metal", "method": {"name": "r²SCAN", "program": "dft", "known_error": "In our tests on 21 metals, its reflectance near 633 nm missed the measured one by 4 percentage points in the median, but by 19 to 28 in copper, TiN and AuAl₂, and in an earlier test by 38 in VN."}, "notes": ["The spectrum is that of independent particles, without local fields or spin–orbit coupling. The free electrons' damping isn't calculated, but taken as 0.1 eV. The transitions between bands are smeared by 0.1 eV, and their lifetimes, which would smooth peaks and dips, are left out.", "A reflectance is a flat surface's at normal incidence, and the colour is that of its mirror reflection in daylight. They and ε are means over polarisations. The film is free-standing and has that mean ε, and the sunlight is AM1.5G. The sphere is far smaller than the wavelength, and a value for a range is a mean over photon energy.", "The lowest plasmon is taken as the first energy at which ε₁ rises through zero with an ε₂ under 2, or under 5 if that zero is sharp. The strongest peak of energy loss can lie far higher. Over 8 eV ε₁ often grazes zero, so the plasmon can be many eV wide, and another zero could have counted. Its energy hasn't been tested against measurement."], "structure": {"cell": {"a": 4.23, "c": 7.788}, "sites": [["Ca", "1a", 0, 0, 0], ["Zn", "4i", 0, 0.5, 0.3195], ["Si", "1b", 0, 0, 0.5], ["Si", "2h", 0.5, 0.5, 0.1505]], "relaxed_in": "r²SCAN", "starting_structure": "a calculated one from the Alexandria database"}, "values": {"unscreened_plasma_energy_of_free_electrons_eV": 3.6, "least_unscreened_plasma_energy_over_polarisations_eV": 3.03, "polarisation_of_plasmon_and_onset": "across c", "lowest_plasmon_eV": 14.81, "interband_onset_eV": null, "reflectance_percent": {"450 nm": 58, "550 nm": 55, "633 nm": 56, "650 nm": 56}, "permittivity_at_633_nm": {"ε1": 11, "ε2": 30}, "interband_ε2": {"0.5 eV": 45, "0.75 eV": 20, "1 eV": 9.9, "1.25 eV": 9.3, "1.5 eV": 16, "2 eV": 29, "3 eV": 27, "5 eV": 6.8}, "colour_CIELAB": {"L*": 79, "a*": 2, "b*": -2, "C*": 3}, "sunlight_absorbed_by_an_opaque_piece_percent": 46, "daylight_through_a_10_nm_film_percent": 16, "width_of_hyperbolic_range_eV": 0.0, "absorption_of_a_small_sphere_in_water_um2_per_um3": {"400 to 700 nm": 8.3, "700 to 1350 nm": 3.8}, "mean_interband_ε2_from_800_to_2500_nm": 17}, "ground_state": {"method": "r²SCAN", "program": "dft", "energy_above_hull_meV_per_atom": 71, "magnetic_order": "none"}, "notes_on_the_results": {"notes": ["The free electrons' plasma energy is 3.60 eV (3.9 across c and 3.0 along c). The plasmon is given for light polarised across c, where the crystal conducts best. That polarisation's ε₁ first rises through zero at 1.00 eV, but with an ε₂ of 13 that is too damped to count as a plasmon. The lowest zero that is sharp, or has little loss, is the plasmon at 14.81 eV.", "Up to 8 eV, the mean ε₂ of the transitions between bands has a local peak of 30 at 1.9 eV. For light polarised across c, the ε₂ of the transitions between bands is already over 1 at 0.3 eV, the lowest energy that is looked at, so no onset is given. A clear window, in which it stays under 1 just above the plasmon, is looked for only where the plasmon lies under 5 eV.", "At 633 nm, depending on the polarisation, it reflects 57% across c and 54% along c, a contrast of 3 points.", "Between 0.5 and 5 eV, a small sphere of it in water absorbs with its most prominent peak at 0.96 eV, where its cross-section for each volume is 6.6 μm² per μm³ and ε is −2.6 + 14i for the polarisation that absorbs most. By 5 eV that cross-section has risen further, to 59. The sphere's plasmon needs ε₁ near −3.5 and a small ε₂.", "From 2.80 eV to 3.20 eV, ε₁ is negative for one polarisation and positive for another, and that is the widest of several such stretches. But to count as hyperbolic it has to be larger in size than ε₂ in both, and no such range is 0.05 eV wide. Within that stretch it comes nearest at 2.96 eV, where ε is −4.4 + 26i across c and 5.1 + 30i along c."]}, "run_times": {"this_property": ["r²SCAN single point with independent-particle optics (8 atoms, 400 k-points, 100-point k-mesh for the optics, 83 bands, k·p interpolation between the k-points): 48 s on 4 vCPUs (AMD EPYC)."]}}